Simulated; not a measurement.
{"formula": "TmNiGa2", "space_group": "Cmcm", "property": "plasma frequency and Fermi velocity", "method": {"name": "r²SCAN", "program": "Our DFT code and BoltzTraP2 26.3.1", "known_error": "In our tests on 28 metals, its plasma frequencies missed the measured ones by 13% in the median and were mostly too high, most of all in the magnets Fe and FeSn, at 1.7 and 2.6 times the measured."}, "notes": ["BoltzTraP2 interpolated the bands from 684 irreducible k-points. The sums over the Fermi surface are at 300 K, without spin–orbit coupling. The plasma frequency is Drude's, unscreened. All electrons are taken to have one mean free path λ, which isn't calculated. Correlations that make electrons heavier are left out.", "The remaining notes are on the crystal's structure and ground state.", "Tm is calculated as trivalent, with its 4f electrons held in the core, so their moment and levels are left out. Its PAW file is pslibrary's, regenerated with an added f projector that was set by agreement with VASP."], "caution": "The crystal's structure or ground state is in some doubt; see the notes after the results.", "structure": {"cell": {"a": 4.073, "b": 9.854, "c": 6.556}, "sites": [["Tm", "4c", 0, 0.0734, 0.25], ["Ni", "4c", 0, 0.7908, 0.25], ["Ga", "8f", 0, 0.3575, 0.0536]], "relaxed_in": "r²SCAN", "starting_structure": "a calculated one from the Materials Project"}, "values": {"plasma_frequency_eV": 4.12, "rms_fermi_velocity_1e5_m_per_s": 5.45, "resistivity_times_mean_free_path_1e-16_ohm_m2": 16.7, "lowest_plasma_frequency_eV": 3.37, "highest_plasma_frequency_eV": 4.93, "resistivity_times_mean_free_path_along_best_axis_1e-16_ohm_m2": 11.8, "resistivity_times_mean_free_path_along_worst_axis_1e-16_ohm_m2": 22.0}, "ground_state": {"method": "r²SCAN", "program": "our DFT code", "energy_above_hull_meV_per_atom": 0, "magnetic_order_without_4f_moments": "none"}, "notes_on_the_results": {"notes": ["The plasma frequency is 4.93 eV along a, 3.92 along b and 3.37 along c, with a root mean square of 4.12. On their own k-mesh, these sums have 0.36 states per eV and atom at the Fermi level.", "The resistivity times λ is 11.8 × 10⁻¹⁶ Ω m² along a, 20.2 along b and 22.0 along c, with a harmonic mean of 16.7.", "The remaining notes are on the crystal's structure and ground state.", "Learned potentials relaxed some other structures of this formula and put them higher, and DFT didn't calculate them, so one may still be lower."]}, "run_times": {"this_property": ["Our DFT code, r²SCAN single point with band energies (8 atoms, 320 k-points, bands at 108 k-points): 18 s on 4 vCPUs (AMD EPYC).", "Our DFT code, r²SCAN single point with band energies, 4 runs (8 atoms, 320 k-points): from 7 s (bands at 285 k-points) to 22 s (bands at 684 k-points) on 16 vCPUs (AMD EPYC), summing to 45 s.", "BoltzTraP2, band interpolation and Boltzmann transport, 3 runs (8 atoms, 5 bands): from 7 s (108 irreducible k-points) to 9 s (684 irreducible k-points) on 4 vCPUs (AMD EPYC), summing to 24 s.", "Together these used 15 vCPU-minutes."]}}